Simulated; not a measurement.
{"formula": "MgZnTe2", "space_group": "Pmn2_1", "property": "piezoelectric response", "method": {"name": "r²SCAN+rVV10, from the Berry phases and stresses of strained cells, the Born charges and the vibrations at Γ, at 0 K, with the response to a field in r²SCAN", "program": "dft", "known_error": "In our tests of r²SCAN on three crystals like wurtzite, d₃₃ was 2 to 20% from the measured one, and a soft crystal's coefficients, or those whose electrons' and atoms' parts largely cancel, can be much further off."}, "notes": ["The coefficients are the independent ones of one domain, in Voigt's notation, with x along a and y in the plane of a and b. e is for a held strain, and d for a free crystal. Both change sign in the inverted crystal.", "The values leave out spin–orbit coupling.", "The remaining notes are on the crystal's structure and ground state.", "The gap in r²SCAN+rVV10 is typically 20 to 30% too narrow, by our tests.", "With spin–orbit coupling a gap in r²SCAN+rVV10 is usually too narrow, so it needn't be nearer the real one than the gap without."], "caution": "Some of these results are doubtful; see the notes after them.", "structure": {"cell": {"a": 4.408, "b": 8.892, "c": 6.26}, "sites": [["Mg", "2a", 0, 0.1315, 0], ["Zn", "2a", 0, 0.6169, 0.0024], ["Te", "2a", 0, 0.3843, 0.2641], ["Te", "2a", 0, 0.8656, 0.2341]], "relaxed_in": "r²SCAN+rVV10", "starting_structure": "a calculated one from the Alexandria database"}, "values": {"largest_longitudinal_e_C_per_m2": 0.07, "largest_longitudinal_d_pC_per_N": 1.4, "largest_shear_d_pC_per_N": 2.5, "size_of_hydrostatic_d_pC_per_N": 0.1, "largest_longitudinal_g_mV_m_per_N": 17.8, "largest_thickness_coupling_k2_percent": 0.1, "largest_shear_thickness_coupling_k2_percent": 0.2, "largest_clamped_film_e31f_C_per_m2": 0.06, "largest_harvesting_figure_GPa": 0.05, "e_C_per_m2": {"e15": -0.06, "e24": 0.06, "e31": -0.04, "e32": 0.05, "e33": -0.02}, "d_pC_per_N": {"d15": -2.5, "d24": 2.3, "d31": -0.5, "d32": 1.3, "d33": -0.9}, "elastic_constants_GPa": {"C11": 72.8, "C12": 23.5, "C13": 35.9, "C22": 73.9, "C23": 38.8, "C33": 59.9, "C44": 24.5, "C55": 24.1, "C66": 10.8}}, "ground_state": {"method": "r²SCAN+rVV10", "program": "dft", "energy_above_hull_meV_per_atom": 15, "magnetic_order": "none"}, "notes_on_the_results": {"notes": ["The longitudinal e is largest in size along (x, y, z) = (0.79, 0.00, 0.62), at −0.07 C/m². Of that, +0.60 comes from the electrons with the atoms held, and −0.67 from the atoms' shifts.", "A plate's most nearly longitudinal thickness vibration has a coupling k² of up to 0.1%, with the plate's normal along (x, y, z) = (0.78, 0.00, 0.63). Along it, the static permittivity with the cell held is 8.8, and the stiffness against stretching is 76 GPa. A shear thickness vibration's k² is up to 0.2%, with the normal along a. Its motion is along (x, y, z) = (0.00, 0.00, 1.00), with an e of 0.06 C/m² in size and a stiffness at zero field of 24.1 GPa. The static permittivity along that normal is 8.8.", "In a film that its substrate holds in the plane, the transverse coefficient e₃₁,f, which is the charge on its faces for a stretch in the plane, is up to 0.06 C/m² in size, with the film's normal along (x, y, z) = (0.00, 0.82, 0.57). With that normal, e₃₁,f is −0.06 C/m² for a stretch along (x, y, z) = (0.00, −0.57, 0.82), against −0.04 for one across that. Of the −0.06, +0.53 comes from the electrons with the atoms held, and −0.59 from the atoms' shifts. The harvesting figure e₃₁,f²/ε is up to 0.05 GPa, with the normal along (x, y, z) = (0.00, 0.82, 0.57), where the film's relative permittivity is 8.6.", "In size, the largest longitudinal d is 1.4 pC/N, along (x, y, z) = (0.73, 0.00, 0.69). The largest voltage coefficient g of a plate with electrodes on its faces, which is d over the free crystal's permittivity, both along its normal, is 17.8 mV m/N, along (x, y, z) = (0.72, 0.00, 0.69). The largest shear coefficient of any cut is 2.5 pC/N in size, with the field along a, and the shear in a plane that contains the field. The hydrostatic coefficient, which is the polarisation that an equal pressure on all sides gives, is 0.1 pC/N in size. For a field along the polar axis, in whichever sense gives the larger result, the least of the three principal strain coefficients is −0.9 pC/N.", "No total e here reaches 0.1 C/m², and two programs' values can differ by 0.02 C/m², so e and the figures that follow from it are rough."]}, "run_times": {"this_property": ["r²SCAN+rVV10 finite-difference Γ-point phonons with their ground state (8 atoms, 72 k-points): 51 s on 16 vCPUs (AMD EPYC).", "r²SCAN DFPT permittivity and Born charges with their ground state (8 atoms, 72 k-points, 192-point k-mesh for the density and further k-points of its own for the field's response): 47 s on 16 vCPUs (AMD EPYC).", "r²SCAN+rVV10 single point with Berry-phase polarisation, 7 runs (8 atoms, 72 k-points): 21 to 42 s each on 4 vCPUs (Intel Xeon), summing to 3.6 min.", "Together these used 40 vCPU-minutes."]}}